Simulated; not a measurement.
{"formula": "AgAl11O17", "space_group": "Ama2", "property": "orbital make-up of the electronic states", "method": {"name": "r²SCAN, with Löwdin's projections of the states", "program": "our DFT code", "known_error": "In our tests on 61 crystals, our DFT code and VASP agreed within 0.05 eV on a centre and 1 point on a share nine times in ten, but another choice of orbitals often changes a share by 10 to 60% of itself, and typically moves a centre by 0.1 eV, or by 0.3 for an early metal's d and 0.7 for a metal's p."}, "notes": ["Our DFT code projects the states on free atoms' orbitals, made orthogonal by Löwdin's method, and our own script averages over energy, so counts and shares are approximate.", "A shell's centre is the mean energy of the middle 80% of its filled states, over all its element's atoms, and its marks are the means around their 10% and 90% points. Its count includes its share of the bonds, so a formally empty shell has one too.", "What a shell has below the lowest energy that is counted, as in the 2s bands of N, O and F, is left out, so its count can be short.", "Energies are from the valence-band top, and states are counted down to −12 eV. A shell may have gaps between its marks, so its centre is a mean and needn't be a level. Weight in a distant band can pull a mark far out, and the centre too.", "The shares of the highest filled and the lowest empty state are means over any states that are degenerate with them. Those within 0.3 eV can differ, since a flatter band nearby can outweigh that state.", "The remaining notes are on the crystal's structure and ground state.", "r²SCAN puts Cu's and Ag's filled d levels too high, so such a compound's gap is typically 0.8 to 1.5 eV too narrow, and can close."], "caution": "Some of these results are doubtful; see the notes after them.", "structure": {"cell": {"a": 22.576, "b": 9.696, "c": 5.597}, "sites": [["Ag", "4b", 0.25, 0.1911, -0.0206], ["Al", "4a", 0, 0, 0.4062], ["Al", "8c", 0.0248, 0.3333, 0.4048], ["Al", "8c", 0.1064, 0.0832, 0.154], ["Al", "8c", 0.1076, 0.0839, 0.6566], ["Al", "8c", 0.1064, 0.3328, 0.9044], ["Al", "8c", 0.1756, 0.3334, 0.4053], ["O", "4b", 0.25, 0.3244, 0.378], ["O", "8c", 0.0498, 0.1572, 0.4049], ["O", "8c", 0.0498, 0.4212, 0.1408], ["O", "8c", 0.0496, 0.4214, 0.6694], ["O", "8c", 0.0555, 0.1664, 0.9044], ["O", "8c", 0.1412, -0.0001, 0.4048], ["O", "8c", 0.1459, 0.2493, 0.6596], ["O", "8c", 0.1459, 0.0026, 0.9064], ["O", "8c", 0.1453, 0.2484, 0.1504]], "relaxed_in": "r²SCAN", "starting_structure": "a calculated one from the Alexandria database"}, "values": {"filled_shells": {"Ag 4d": {"electrons_per_atom": 10.0, "centre_eV": -1.05, "lower_mark_eV": -1.9, "upper_mark_eV": -0.2}, "Al 3p": {"electrons_per_atom": 0.7, "centre_eV": -4.33, "lower_mark_eV": -6.4, "upper_mark_eV": -2.2}, "O 2p": {"electrons_per_atom": 5.2, "centre_eV": -3.23, "lower_mark_eV": -6.1, "upper_mark_eV": -1.2}}, "shares_within_0.3_eV_of_the_valence_band_top_percent": {"O 2p": 51, "Ag 4d": 45, "Al 3p": 1, "the rest": 2}, "shares_within_0.3_eV_of_the_conduction_band_bottom_percent": {"O 2p": 10, "Al 3p": 8, "Ag 4d": 1, "the rest": 82}, "shares_of_the_highest_filled_state_percent": {"O 2p": 51, "Ag 4d": 46, "Al 3p": 1, "the rest": 2}, "shares_of_the_lowest_empty_state_percent": {"O 2p": 6, "Al 3p": 4, "Ag 4d": 1, "the rest": 89}}, "ground_state": {"method": "r²SCAN", "program": "our DFT code", "energy_above_hull_meV_per_atom": 43, "magnetic_order": "none"}, "notes_on_the_results": {"notes": ["The rest of the states lies in shells that aren't named, such as most elements' outer s, or in no orbital, as between the atoms. At the conduction-band bottom it is so large that the named shells are a poor description. Most metals' empty p shells aren't projected on, so their neighbours' counts and shares take in part of that weight.", "The remaining notes are on the crystal's structure and ground state.", "The crystal's relaxation moved far from the starting structure."]}, "run_times": {"this_property": ["Our DFT code, r²SCAN single point with density of states (58 atoms, 75 k-points, 432-point k-mesh for the density of states): 3.8 min on 16 vCPUs (AMD EPYC)."]}}